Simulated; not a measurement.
{"formula": "Sc6Ge2Se3S", "space_group": "C2/m", "property": "band gap", "method": {"name": "HSE06, without phonons or spin–orbit coupling", "program": "dft", "known_error": "In our tests HSE06 closed several narrow gaps, of up to 0.3 eV, and an optical one of 0.75 eV. A zero can also be false where the real crystal has a lower symmetry."}, "notes": ["The calculation keeps the crystal's symmetry, so it could miss a gap that needs orbitals or charges to order, or atoms to pair."], "structure": {"cell": {"a": 16.846, "b": 3.836, "c": 7.746, "beta": 103.88}, "sites": [["Sc", "4i", 0.1633, 0, 0.5926], ["Sc", "4i", 0.1686, 0, 0.0753], ["Sc", "4i", 0.4947, 0, 0.26], ["Ge", "4i", 0.3335, 0, 0.1681], ["Se", "2a", 0, 0, 0], ["Se", "4i", 0.3351, 0, 0.665], ["S", "2c", 0, 0, 0.5]], "relaxed_in": "r²SCAN", "starting_structure": "a calculated one from the Alexandria database"}, "values": {"band_gap_eV": 0.0}, "ground_state": {"method": "r²SCAN", "program": "dft", "energy_above_hull_meV_per_atom": 12, "band_gap_eV": 0.0, "magnetic_order": "none"}, "run_times": {"this_property": ["HSE06 single point with band energies (12 atoms, 80 k-points, bands at 10 k-points): 39 s on 16 vCPUs (AMD EPYC)."]}}